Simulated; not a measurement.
{"formula": "YNi2Ga", "space_group": "Pmma", "property": "plasma frequency and Fermi velocity", "method": {"name": "r²SCAN", "program": "The DFT code and BoltzTraP2 26.3.1", "known_error": "In our tests on 28 metals, its plasma frequencies missed the measured ones by 13% in the median and were mostly too high, most of all in the magnets Fe and FeSn, at 1.7 and 2.6 times the measured."}, "notes": ["BoltzTraP2 interpolated the bands from 1796 irreducible k-points. The sums over the Fermi surface are at 300 K, without spin–orbit coupling. The plasma frequency is Drude's, unscreened. All electrons are taken to have one mean free path λ, which isn't calculated. Correlations that make electrons heavier are left out."], "structure": {"cell": {"a": 5, "b": 3.938, "c": 6.512}, "sites": [["Y", "2e", 0.25, 0, 0.294], ["Ni", "2b", 0, 0.5, 0], ["Ni", "2e", 0.25, 0, 0.8728], ["Ga", "2f", 0.25, 0.5, 0.6661]], "relaxed_in": "r²SCAN", "starting_structure": "a calculated one from the Alexandria database"}, "values": {"plasma_frequency_eV": 4.24, "rms_fermi_velocity_1e5_m_per_s": 4.71, "resistivity_times_mean_free_path_1e-16_ohm_m2": 13.6, "lowest_plasma_frequency_eV": 3.78, "highest_plasma_frequency_eV": 4.73, "resistivity_times_mean_free_path_along_best_axis_1e-16_ohm_m2": 10.6, "resistivity_times_mean_free_path_along_worst_axis_1e-16_ohm_m2": 18.1}, "ground_state": {"method": "r²SCAN", "program": "dft", "energy_above_hull_meV_per_atom": 10, "magnetic_order": "none"}, "notes_on_the_results": {"notes": ["The plasma frequency is 4.73 eV along b, 4.16 along a and 3.78 along c, with a root mean square of 4.24. On their own k-mesh, these sums have 0.50 states per eV and atom at the Fermi level.", "The resistivity times λ is 10.6 × 10⁻¹⁶ Ω m² along b, 14.1 along a and 18.1 along c, with a harmonic mean of 13.6."]}, "run_times": {"this_property": ["r²SCAN single point with band energies (8 atoms, 350 k-points, bands at 108 k-points): 20 s on 4 vCPUs (AMD EPYC).", "r²SCAN single point with band energies, 7 runs (8 atoms, 350 k-points): from 8 s (bands at 260 k-points) to 16 s (bands at 898 k-points) on 16 vCPUs (AMD EPYC), summing to 92 s.", "BoltzTraP2, band interpolation and Boltzmann transport, 4 runs (8 atoms, 5 bands): from 5 s (108 irreducible k-points) to 21 s (1,796 irreducible k-points) on 4 vCPUs (AMD EPYC), summing to 37 s.", "Together these used 28 vCPU-minutes."]}}